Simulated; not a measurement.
{"formula": "Ba3AsP", "space_group": "Cmmm", "property": "relaxed structure and formation energy", "method": {"name": "r²SCAN+rVV10", "program": "dft"}, "notes": ["A learned potential took the relaxation's first steps, and DFT finished it. No distortion of lower symmetry was looked for, except any that an order of spins or orbitals brings, so the crystal may be unstable against one.", "The hull is built from a list of measured and predicted phases of these elements, in the same method. Most of those were relaxed by a learned potential and then loosely by DFT, which in a few left the potential's cell as it was.", "A label such as Ba1 counts that element's sites, in the structure's order.", "The formation energy is relative to bcc Ba, grey As and black P (measured enthalpies usually start from red P or else from white P, which lies higher).", "Our list of phases has no other structure of this formula, so none was compared."], "caution": "Some of these results are doubtful; see the notes after them.", "structure": {"cell": {"a": 10.661, "b": 15.816, "c": 4.54}, "sites": [["Ba", "4i", 0, 0.3544, 0], ["Ba", "8q", 0.1842, 0.1148, 0.5], ["As", "2a", 0, 0, 0], ["As", "2c", 0.5, 0, 0.5], ["P", "4e", 0.25, 0.25, 0]], "relaxed_in": "r²SCAN+rVV10", "before_relaxation": {"source": "a calculated one from the Alexandria database", "space_group": "Cmmm", "cell": {"a": 10.906, "b": 15.937, "c": 4.584}, "sites": [["Ba", "4i", 0, 0.354, 0], ["Ba", "8q", 0.1834, 0.1164, 0.5], ["As", "2a", 0, 0, 0], ["As", "2c", 0.5, 0, 0.5], ["P", "4e", 0.25, 0.25, 0]]}}, "values": {"formation_energy_eV_per_atom": -1.193, "energy_above_hull_meV_per_atom": 113, "cohesive_energy_eV_per_atom": 3.85, "band_gap_eV": 0.34, "gap_is_direct": true, "least_direct_gap_eV": 0.34, "density_g_per_cm3": 4.49, "volume_Å3_per_atom": 38.27, "magnetic_order": "none", "dimensions_of_bonding": 3, "is_polar": false, "nearest_neighbours_Å": {"Ba–P": 3.14, "Ba–As": 3.23}, "neighbours": {"Ba1": "2 P at 3.14 Å and 2 As at 3.23 Å [BaP₂As₂ tetrahedron, angles 89 to 116°]", "Ba2": "2 P at 3.20 Å, 3 As (2 at 3.51 and 1 at 3.83 Å) and 1 Ba at 3.63 Å", "As1": "8 Ba at 3.51 Å", "As2": "8 Ba (4 at 3.23 and 4 at 3.83 Å)", "P": "6 Ba (2 at 3.14 and 4 at 3.20 Å)"}, "lowest_mixture_of_other_formulas": [{"formula": "Ba3As2", "space_group": "I-42d", "share_of_atoms": 0.5, "formation_energy_eV_per_atom": -1.353, "structure_is_by_analogy": true}, {"formula": "Ba3P2", "space_group": "I-42d", "share_of_atoms": 0.5, "formation_energy_eV_per_atom": -1.259, "structure_is_from": "the Materials Project"}], "energy_above_that_mixture_meV_per_atom": 113}, "notes_on_the_results": {"notes": ["With a gap as narrow as this crystal's, r²SCAN+rVV10 can put the wrong valley lowest, as it does in Ge.", "Through its 2 As and 2 P, Ba1 shares edges with 5 Ba, and corners with 14 Ba (Ba–As/P–Ba 89 to 180°). Through its 3 As and 2 P, Ba2 shares a face with 1 Ba, edges with 7 Ba, and corners with 14 Ba (Ba–P/As–Ba 100 to 180°).", "No moments survive from a start with parallel spins.", "The band gap is direct, at Γ.", "In r²SCAN+rVV10, a gap as narrow as this crystal's is often half the real one, or less."], "on_the_method": {"known_error": "On compounds with a large volume per atom in our tests, it missed measured formation enthalpies by 0.06 eV per atom and volumes by 1.7% on average. Its competing phases and elements may have used any of our builds. Put on one zero, their energies agreed within 0.13 meV per atom in nine of ten, but about one magnetic run in fifty ended in another state."}}, "run_times": {"relaxation_and_ground_state": ["The learned potential PET-MAD, first guess at the structure, which DFT may not use (10 atoms): 23 s on 4 vCPUs (AMD EPYC).", "r²SCAN+rVV10 single point, 3 runs (10 atoms, 32 k-points): from 6 s (light settings) to 20 s (spin-polarised, light settings) on 4 vCPUs (Intel Xeon), summing to 42 s.", "r²SCAN+rVV10 relaxation, 2 runs (10 atoms): 8 s (96 k-points, 2 steps) and 11 s (63 k-points, 6 steps) on 16 vCPUs.", "r²SCAN+rVV10 single point with band energies (10 atoms, 72 k-points, bands at 85 k-points): 11 s on 16 vCPUs (AMD EPYC).", "r²SCAN+rVV10 single point with band energies (10 atoms, 72 k-points, bands at 4 k-points): 7 s on 4 vCPUs (Intel Xeon).", "Together these used 13 vCPU-minutes."]}}